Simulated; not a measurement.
{"material": "amorphous SiO₂/largely crystalline HfO₂ with an oxide layer of La, at 10.9×10¹⁴ cations/cm²", "family": "thinner and thicker dipole layers between amorphous silica and largely crystalline hafnia", "design": {"dopant": "La", "codopant": null, "share": 50, "cations": 12}, "added_cations_1e14_per_cm2": {"La": 10.88}, "method": "Learned potentials made this structure. NEP89 quenched the two films, and PET-MAD relaxed them, and then, with every mass set to 25 u, melted the middle of the stack at 5000 K, held it at 3200 K for 4.5 ps, cooled it to 1400 K in 9 ps and then to 100 K, and relaxed it. r²SCAN at 500 eV (PAW, Γ point, dipole correction) then relaxed it for up to 12 steps, towards 0.12 eV/Å. Atoms tagged 0 stayed where the potentials put them, and those tagged 2 moved as one body. The undoped stacks' and crystalline oxides' values were calculated beforehand in the DFT code, with the same PAW files. A threshold shift is the vacuum step of a blank, which is the same stack with a layer of HfO₂, less this stack's. The blank's layer has as many cations as this one. What HSE06 adds to the blank is taken from a blank with eight. No cell was tested for whether bonds still join the silica to the hafnia.", "check_against_measurements": "At this dose the method failed its check. With La, Al and Y, mean shifts from the blank were 0.37 V off, where predicting no shift gives 0.29, though the three came out in the measured order. From the stack with no layer, which wasn't the check's zero, they were 0.20 V off. The measured values were interpolated or scaled from other doses, and the other elements and quantities are unchecked at this one. Measured with La alone, in other stacks: −55 mV for each 10¹⁴/cm² (Suarez-Segovia et al., IEEE Electron Device Letters), and −0.35 V from a cap of unknown dose (Sato et al., VLSI Symposium 2008).", "limits": "There is no silicon channel, gate metal or fixed charge, and the layer was put at the interface by hand. The potentials have no explicit long-range electrostatics. PET-MAD's energies favour large dipoles more than r²SCAN's do, so it probably exaggerates differences between layers. The slab's free faces can set its gap. The melt's height is fixed by an assumed volume for each oxide, which the added thickness mostly repeats.", "note": "This is one small glass. Its step scatters from glass to glass by 0.6 to 1.2 V, depending on the layer, so only the mean of many is a prediction. A state's shares are as the DFT code divides it among the atoms, and another division would give other shares.", "zero_of_the_shifts": "The blank only adds HfO₂ to HfO₂, which should shift nothing, yet its vacuum step lies 0.41 ± 0.05 V from that of the stack with no layer, for an unknown cause. So the zero of these shifts is unsure by about that much, and those from the blank were mostly more negative than the measured ones.", "threshold_shift_of_all_cells_V": {"mean": -0.911, "standard_error": 0.063, "cells": 128, "mean_from_the_stack_with_no_layer": -0.501}, "r2SCAN": {"vacuum_step_hafnia_less_silica_eV": 0.054, "slab_gap_eV": 4.148, "highest_filled_state_shares": {"Si": 0.0, "O": 0.93, "Hf": 0.04, "La": 0.02}, "lowest_empty_state_shares": {"Si": 0.03, "O": 0.41, "Hf": 0.01, "La": 0.55}, "threshold_shift_V": -0.794, "largest_force_left_eV_per_angstrom": 0.075, "dopants": {"La": {"effective_coordination_number": 5.39, "oxygen_bond_angstrom": 2.423, "share_of_its_oxygens_on_Si": 0.49, "share_of_its_oxygens_on_Hf": 0.44}}, "Si_O_Si_bridges": 39, "oxygens_on_one_Si": 18, "O_O_bonds": 0}, "structure_from_the_learned_potentials": {"cell_angstrom": [10.5, 10.5, 32.0], "elements": "Si O O Si Si Si Si O O Si Si O Si O O O O O O Si O O Si O O O O Si O Si O Si O O O O O O Si O O O Si O Si O Si Si O Si O Si Si O O Si O O O O O O O Si O Si O O O O O O O O O O Hf O O O O O O Hf Hf O Hf Hf Hf Hf O Hf O O Hf Hf Hf O O O O O O Hf Hf O O O O O O O Hf O O Hf O O O O O Hf O Hf O O O O O O O Hf O Hf O Hf Hf O O O Hf O Hf Hf La La O O La La O O La La La O O La La O O O La La O O La O O O O O O O", "tags": "111001111100101010001101100110101000101010111000011100101001101101110101111211211211111112111211211121221121112122111221211122121221121121112211111111111111111111111111111111", "positions_angstrom": [[0.392, 10.406, 12.664], [3.883, 4.078, 10.898], [3.268, 10.076, 11.622], [3.596, 3.694, 6.622], [5.059, 10.08, 8.442], [9.05, 4.694, 11.695], [2.417, 3.84, 14.848], [0.675, 0.052, 14.256], [9.221, 10.33, 12.483], [5.542, 9.648, 14.949], [6.963, 6.134, 8.21], [6.933, 4.547, 8.5], [2.788, 1.083, 11.466], [4.485, 0.013, 5.232], [3.332, 4.379, 13.591], [4.47, 0.942, 7.746], [8.222, 2.743, 16.66], [0.477, 1.61, 7.889], [4.698, 9.013, 7.295], [1.615, 8.083, 7.081], [9.072, 4.332, 13.331], [10.245, 5.934, 9.329], [4.222, 6.594, 6.575], [0.107, 4.417, 11.326], [8.102, 3.705, 10.773], [10.227, 4.294, 7.232], [6.672, 10.283, 8.609], [6.078, 8.162, 10.476], [8.693, 8.802, 14.589], [5.058, 1.201, 6.229], [8.552, 6.22, 11.658], [3.952, 9.093, 5.831], [9.948, 10.294, 9.652], [4.401, 7.62, 5.295], [2.312, 8.982, 5.872], [0.42, 6.954, 7.009], [6.601, 9.986, 13.705], [8.428, 6.353, 7.507], [4.184, 3.056, 9.646], [5.656, 6.439, 7.318], [3.504, 2.06, 12.55], [4.059, 3.789, 8.17], [4.087, 1.423, 15.876], [3.244, 1.738, 9.998], [7.228, 3.259, 9.459], [4.502, 2.638, 5.778], [7.608, 0.792, 7.71], [0.862, 3.185, 7.706], [8.03, 2.126, 8.581], [4.169, 3.545, 12.435], [10.432, 7.722, 16.775], [0.951, 5.046, 10.1], [9.959, 5.845, 7.748], [2.048, 3.235, 6.606], [7.284, 8.839, 11.275], [10.395, 0.1, 8.143], [6.893, 7.22, 9.399], [1.39, 3.783, 9.133], [3.802, 5.15, 5.974], [4.875, 9.111, 9.778], [0.794, 8.861, 12.227], [8.996, 0.065, 7.281], [5.712, 3.581, 12.765], [8.245, 10.198, 13.848], [0.916, 9.347, 7.882], [10.273, 4.902, 14.403], [5.767, 2.631, 9.808], [5.265, 7.256, 11.548], [6.688, 1.162, 6.394], [1.98, 6.185, 10.496], [2.917, 7.122, 7.49], [9.596, 4.96, 15.859], [3.354, 7.934, 23.108], [8.715, 4.881, 21.297], [3.024, 10.077, 20.53], [6.691, 0.334, 26.768], [9.184, 6.878, 20.76], [1.316, 0.812, 22.66], [8.621, 6.11, 25.128], [5.787, 10.072, 20.579], [4.212, 0.111, 14.906], [9.885, 4.07, 24.386], [9.21, 8.378, 19.489], [0.19, 4.003, 20.574], [2.13, 7.183, 21.412], [1.183, 1.889, 20.036], [2.735, 1.418, 21.314], [5.58, 6.478, 21.968], [0.101, 2.393, 23.416], [5.219, 5.91, 25.637], [4.473, 5.082, 18.58], [5.492, 2.382, 23.814], [9.379, 3.047, 19.337], [3.532, 9.501, 25.596], [7.168, 0.208, 21.856], [10.273, 6.018, 23.805], [7.558, 7.688, 24.422], [6.635, 2.172, 22.125], [7.789, 1.148, 20.117], [0.659, 3.28, 17.411], [6.604, 4.911, 26.612], [5.6, 7.451, 17.949], [0.324, 7.611, 24.892], [5.451, 9.952, 25.577], [3.89, 4.211, 20.28], [6.224, 8.483, 22.76], [7.365, 2.776, 24.678], [2.654, 4.937, 15.991], [2.789, 2.349, 15.459], [6.177, 6.109, 23.847], [1.943, 2.573, 24.512], [3.52, 5.492, 21.942], [2.696, 0.645, 24.34], [6.017, 7.981, 25.748], [3.767, 0.979, 17.41], [7.746, 3.211, 20.725], [4.016, 2.893, 22.316], [6.337, 0.366, 23.96], [4.577, 4.197, 24.614], [3.724, 2.322, 19.694], [3.465, 6.642, 26.14], [2.834, 4.159, 23.544], [5.854, 4.721, 20.934], [4.473, 9.275, 21.797], [8.5, 9.367, 25.039], [9.844, 0.902, 24.483], [9.013, 10.087, 22.057], [8.856, 2.497, 26.717], [0.47, 5.93, 21.696], [1.792, 5.736, 24.105], [4.412, 1.388, 25.164], [2.078, 2.134, 18.242], [8.973, 7.416, 22.864], [8.134, 1.026, 25.598], [2.851, 7.74, 16.664], [10.213, 9.388, 23.619], [8.258, 4.153, 25.813], [9.518, 2.556, 21.788], [3.945, 0.433, 22.81], [7.792, 5.957, 17.682], [2.415, 7.769, 24.895], [1.41, 9.7, 24.644], [6.32, 5.841, 18.999], [8.947, 4.267, 17.737], [7.01, 7.142, 13.331], [10.206, 1.43, 16.06], [1.16, 1.046, 11.78], [1.996, 4.475, 19.621], [0.995, 8.277, 15.007], [3.004, 7.898, 11.529], [2.014, 7.539, 19.491], [1.48, 3.459, 22.139], [1.373, 6.062, 17.775], [9.428, 8.377, 10.626], [6.795, 1.317, 17.848], [6.234, 9.847, 16.404], [7.051, 3.809, 18.851], [4.669, 6.23, 16.087], [8.266, 8.322, 17.195], [6.483, 5.565, 14.815], [0.857, 3.647, 14.417], [7.09, 6.902, 20.6], [3.718, 8.935, 18.418], [9.972, 0.126, 19.729], [0.808, 8.477, 22.1], [10.017, 5.585, 19.207], [7.094, 3.27, 14.507], [4.341, 7.564, 20.714], [8.404, 1.121, 14.559], [5.118, 8.11, 14.628], [1.115, 0.508, 17.768], [0.454, 6.268, 13.95], [8.782, 0.12, 17.635], [5.443, 2.29, 15.89]]}, "structure_after_r2SCAN": {"cell_angstrom": [10.5, 10.5, 32.0], "elements": "Si O O Si Si Si Si O O Si Si O Si O O O O O O Si O O Si O O O O Si O Si O Si O O O O O O Si O O O Si O Si O Si Si O Si O Si Si O O Si O O O O O O O Si O Si O O O O O O O O O O Hf O O O O O O Hf Hf O Hf Hf Hf Hf O Hf O O Hf Hf Hf O O O O O O Hf Hf O O O O O O O Hf O O Hf O O O O O Hf O Hf O O O O O O O Hf O Hf O Hf Hf O O O Hf O Hf Hf La La O O La La O O La La La O O La La O O O La La O O La O O O O O O O", "tags": "111001111100101010001101100110101000101010111000011100101001101101110101111211211211111112111211211121221121112122111221211122121221121121112211111111111111111111111111111111", "positions_angstrom": [[0.328, 10.469, 12.661], [3.868, 4.073, 10.897], [3.22, 10.093, 11.59], [3.596, 3.694, 6.622], [5.059, 10.08, 8.442], [9.014, 4.719, 11.675], [2.328, 3.934, 14.845], [0.587, 0.144, 14.255], [9.16, 10.406, 12.469], [5.462, 9.768, 14.896], [6.963, 6.134, 8.21], [6.933, 4.547, 8.5], [2.73, 1.098, 11.439], [4.485, 0.013, 5.232], [3.247, 4.404, 13.565], [4.47, 0.942, 7.746], [8.087, 2.82, 16.715], [0.477, 1.61, 7.889], [4.698, 9.013, 7.295], [1.615, 8.083, 7.081], [8.992, 4.351, 13.301], [10.254, 5.942, 9.323], [4.222, 6.594, 6.575], [0.08, 4.447, 11.325], [8.083, 3.721, 10.759], [10.227, 4.294, 7.232], [6.672, 10.283, 8.609], [6.048, 8.166, 10.464], [8.621, 8.926, 14.602], [5.058, 1.201, 6.229], [8.512, 6.245, 11.644], [3.952, 9.093, 5.831], [9.947, 10.283, 9.646], [4.401, 7.62, 5.295], [2.312, 8.982, 5.872], [0.42, 6.954, 7.009], [6.54, 10.078, 13.661], [8.428, 6.353, 7.507], [4.176, 3.055, 9.648], [5.656, 6.439, 7.318], [3.406, 2.072, 12.542], [4.059, 3.789, 8.17], [4.007, 1.536, 15.889], [3.221, 1.746, 9.98], [7.216, 3.255, 9.454], [4.502, 2.638, 5.778], [7.608, 0.792, 7.71], [0.862, 3.185, 7.706], [8.03, 2.126, 8.581], [4.102, 3.535, 12.444], [10.251, 7.731, 16.788], [0.951, 5.054, 10.106], [9.959, 5.845, 7.748], [2.048, 3.235, 6.606], [7.242, 8.859, 11.269], [10.395, 0.1, 8.143], [6.875, 7.225, 9.395], [1.39, 3.783, 9.133], [3.802, 5.15, 5.974], [4.859, 9.125, 9.776], [0.728, 8.911, 12.255], [8.996, 0.065, 7.281], [5.638, 3.533, 12.804], [8.176, 10.311, 13.828], [0.916, 9.347, 7.882], [10.146, 4.941, 14.399], [5.757, 2.626, 9.799], [5.235, 7.264, 11.534], [6.688, 1.162, 6.394], [1.981, 6.19, 10.512], [2.917, 7.122, 7.49], [9.391, 4.952, 15.816], [3.177, 8.071, 23.125], [8.54, 5.012, 21.303], [2.864, 10.232, 20.534], [6.508, 0.476, 26.783], [9.0, 7.016, 20.779], [1.152, 0.973, 22.67], [8.438, 6.252, 25.143], [5.622, 10.192, 20.59], [4.168, 0.277, 14.862], [9.702, 4.212, 24.401], [9.031, 8.525, 19.52], [0.015, 4.14, 20.595], [1.947, 7.304, 21.429], [1.034, 2.044, 20.041], [2.57, 1.555, 21.325], [5.401, 6.609, 21.986], [-0.081, 2.538, 23.436], [5.036, 6.052, 25.652], [4.301, 5.206, 18.586], [5.306, 2.526, 23.83], [9.221, 3.17, 19.349], [3.348, 9.643, 25.611], [6.989, 0.353, 21.868], [10.089, 6.158, 23.829], [7.375, 7.83, 24.436], [6.453, 2.32, 22.143], [7.616, 1.289, 20.141], [0.579, 3.399, 17.436], [6.42, 5.053, 26.626], [5.422, 7.586, 17.964], [0.14, 7.753, 24.907], [5.268, 10.094, 25.592], [3.725, 4.356, 20.298], [6.038, 8.615, 22.772], [7.182, 2.918, 24.693], [2.549, 5.072, 15.949], [2.702, 2.46, 15.495], [5.994, 6.247, 23.856], [1.76, 2.715, 24.527], [3.366, 5.632, 21.98], [2.512, 0.787, 24.355], [5.834, 8.123, 25.763], [3.689, 1.04, 17.411], [7.569, 3.35, 20.747], [3.82, 3.026, 22.335], [6.154, 0.508, 23.975], [4.394, 4.339, 24.629], [3.561, 2.472, 19.703], [3.282, 6.784, 26.154], [2.648, 4.301, 23.568], [5.68, 4.858, 20.938], [4.296, 9.408, 21.809], [8.317, 9.509, 25.054], [9.661, 1.044, 24.498], [8.831, 10.238, 22.085], [8.673, 2.639, 26.732], [0.276, 6.079, 21.718], [1.609, 5.878, 24.12], [4.228, 1.53, 25.179], [1.961, 2.226, 18.248], [8.791, 7.558, 22.877], [7.95, 1.168, 25.613], [2.69, 7.87, 16.649], [10.032, 9.526, 23.645], [8.074, 4.295, 25.828], [9.338, 2.693, 21.807], [3.774, 0.564, 22.83], [7.601, 6.078, 17.669], [2.232, 7.911, 24.91], [1.227, 9.842, 24.659], [6.143, 5.979, 19.005], [8.771, 4.396, 17.766], [6.961, 7.241, 13.339], [10.087, 1.553, 16.082], [1.104, 1.068, 11.741], [1.833, 4.676, 19.711], [0.814, 8.342, 15.021], [2.98, 7.918, 11.61], [1.838, 7.68, 19.509], [1.279, 3.625, 22.177], [1.262, 6.16, 17.81], [9.392, 8.389, 10.658], [6.654, 1.425, 17.87], [6.159, 9.939, 16.351], [6.902, 3.945, 18.866], [4.536, 6.404, 16.075], [8.125, 8.449, 17.239], [6.346, 5.7, 14.787], [0.765, 3.722, 14.426], [6.919, 7.031, 20.608], [3.538, 9.078, 18.427], [9.809, 0.285, 19.772], [0.647, 8.618, 22.121], [9.837, 5.714, 19.208], [7.019, 3.4, 14.564], [4.159, 7.699, 20.74], [8.323, 1.241, 14.533], [4.995, 8.241, 14.553], [1.005, 0.614, 17.779], [0.292, 6.329, 13.962], [8.665, 0.239, 17.661], [5.341, 2.435, 15.941]]}, "run_times": ["melt and quench of 2 cells with the learned potential PET-MAD, 64 runs (174 atoms): 2,395 to 6,739 s each on 4 vCPUs (AMD EPYC, Intel Xeon).", "r²SCAN relaxation, 128 runs (174 atoms): 139 to 1,175 s each on 16 vCPUs (AMD EPYC, Intel Xeon).", "HSE06 single point, 4 runs (174 atoms): 492 to 1,382 s each on 16 vCPUs (AMD EPYC, Intel Xeon)."]}